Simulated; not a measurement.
{"formula": "NiPtSi2", "space_group": "P2_1/m", "property": "surface energy and work function", "of": {"face": "(0 0 1)", "termination": "Si, with Pt at 0.69 Å beneath it as cut"}, "method": {"name": "r²SCAN on a slab", "program": "dft", "known_error": "In our r²SCAN tests, work functions were 0.2 eV too low on average and up to 0.7 (37 faces of 16 crystals), and five elements' mean surface energies within 21% of measurement; compounds' are untested."}, "notes": ["The slab has no spin, so any moment that Ni would take up at the face is left out.", "The surface stress is rough: in our test on one face of a metal, it went from 0.8 to 1.9 N/m with the mesh and the thickness.", "The cut breaks 10.8 Ni–Si (2.43 Å), 10.8 Pt–Pt (2.92 Å), 10.8 Pt–Si (2.44 Å) and 10.8 Si–Si (2.62 Å) bonds per nm², for the two new faces together.", "The slab is bare and stoichiometric. A learned potential (PET-OMat) chose its cut and starting positions, from which r²SCAN relaxed it. A reconstruction may have been missed, and no other thickness was tried.", "The values leave out spin–orbit coupling."], "values": {"surface_energy_J_per_m2": 1.58, "work_function_eV": 4.79, "tensile_surface_stress_averaged_over_directions_N_per_m": 1.7, "outer_atoms_move_out_from_slab_middle_A": {"Si": {"least": -0.13, "greatest": -0.02}}}, "structure": {"cell": {"a": 5.298, "b": 3.489, "c": 5.858, "beta": 90.32}, "sites": [["Ni", "2e", 0.0045, 0.25, 0.3078], ["Pt", "2e", 0.5011, 0.25, 0.1994], ["Si", "2e", 0.1608, 0.25, 0.918], ["Si", "2e", 0.7023, 0.25, 0.5812]], "relaxed_in": "r²SCAN", "starting_structure": "an ordered model of a disordered alloy, made by putting other elements into a structure from the Materials Project or the Crystallography Open Database and relaxing it with the learned potential PET-OMat", "slab": {"atoms": 48, "thickness_A": 17.6, "surface_cell": {"a": 5.3, "b": 6.98, "gamma": 90.0}}}, "ground_state": {"method": "r²SCAN", "program": "dft", "energy_above_hull_meV_per_atom": 0, "magnetic_order": "none"}, "notes_on_the_results": {"notes": ["Relaxing doubles the face's cell."]}, "run_times": {"this_property": ["The learned potential PET-OMat, first guess at the structure, which DFT may not use (8 atoms): 7 s on 4 vCPUs (Intel Xeon).", "The learned potential PET-OMat, screening and relaxations of candidate slabs, 3 runs (at most 112 atoms): from 45 s (1 face) to 2.8 min (14 faces) on 16 vCPUs, summing to 4.4 min.", "r²SCAN relaxation in a fixed cell, 4 runs (cell with vacuum): from 42 s (32 atoms, 36 k-points, 5 steps) to 89 s (48 atoms, 42 k-points, 7 steps) on 16 vCPUs (AMD EPYC), summing to 4.2 min.", "r²SCAN single point, 8 runs: from 22 s (8 atoms, 2,080 k-points) to 1.7 min (48 atoms, 88 k-points, cell with vacuum) on 16 vCPUs (AMD EPYC), summing to 6.8 min.", "Together these used 4.1 vCPU-hours.", "These runs were for 4 cuts of its faces together."]}}